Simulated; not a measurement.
{"series": "exchange with a surface group, as the face changes (reaction: SiH₃CH₃(g) + H* → SiH₂CH₃* + H₂(g); crystal: Si; cover of the other sites: H; at a surface Si atom)", "what_changes": "the face", "about": "These values are gathered from the members' own records, and the series may have further members that aren't given here. A pair of members is compared in the methods that have both. The methods disagree on it if two put it in opposite orders, each by more than any stated margin, and it's otherwise too close to tell if one is within that margin. Signs are counted likewise. A percentage is null where the mean size is within the margin. Agreement between methods doesn't show that they're right.", "quantities": [{"quantity": "the barrier from the lowest earlier minimum on the surface to the saddle, in eV", "methods_and_checks": ["Plane-wave PAW DFT on slabs in VASP 6.6.1, with no zero-point terms. A learned potential proposed the structures, r²SCAN+rVV10 converged them, and any other method is a single point on those. This sort of step hasn't been checked against measurements. Where 17 of our saddles' energies from the gas were set against experiments, mostly for small molecules on silicon and metals, r²SCAN+rVV10 was off by 0.38 eV on average (70% of their mean size), and too low in 16. On the same structures the error was 0.30 eV (55%) in rev-vdW-DF2, 0.28 eV (51%) in RPBE. These checks, and any counts of repeated searches, are from calculations in our DFT code, another code. On our DFT code's structures for 81 cases, VASP's barriers and energies differed from that code's by a mean 0.016 eV in r²SCAN+rVV10 (1.4% of their mean size), by 0.009 eV or less in HSE06-D3(BJ) and RPBE (under 1%), and by 0.031 eV in rev-vdW-DF2 (3%). In the 38 quickest of 64 cases that were repeated whole, r²SCAN+rVV10's values differed by a median 0.013 eV (1%). But three of those searches ended with another path or site, and had values up to fourfold, or 1.5 eV, apart. RPBE has no dispersion term, so can put a state that dispersion binds, as it does a large adsorbed molecule, far too high. The methods' agreement is therefore also counted without it. A value “on a cluster” is a hybrid's on the slab, corrected to the named method on a cluster that is cut from it, and so isn't independent of that hybrid's."], "members": [{"member": "(001)-2×1", "r²SCAN+rVV10": 2.43, "CCSD(T) on a cluster": 2.78, "HSE06-D3(BJ)": 2.4, "rev-vdW-DF2": 2.34, "RPBE": 2.62, "ωB97M-V on a cluster": 2.74}, {"member": "(110)", "note": "Its own record lists a doubt.", "r²SCAN+rVV10": 2.54, "CCSD(T) on a cluster": 2.75, "HSE06-D3(BJ)": 2.57, "rev-vdW-DF2": 2.4, "RPBE": 2.46, "ωB97M-V on a cluster": 2.7}], "agreement": {"margin": 0.03, "all methods but CCSD(T) on a cluster and RPBE and ωB97M-V on a cluster": {"on_each_member's_sign": {"agree": 2, "disagree": 0}, "on_each_pair's_order": {"agree": 1, "disagree": 0}}, "all methods": {"on_each_member's_sign": {"agree": 2, "disagree": 0}, "on_each_pair's_order": {"agree": 0, "disagree": 1}}, "HSE06-D3(BJ) against r²SCAN+rVV10": {"on_each_member's_sign": {"agree": 2, "disagree": 0}, "on_each_pair's_order": {"agree": 1, "disagree": 0}, "mean_difference": 0.0, "mean_absolute_difference_as_percent_of_the_mean_size": 1.2, "mean_absolute_difference_in_changes_between_members_as_percent_of_their_mean_size": 54.5}, "rev-vdW-DF2 against r²SCAN+rVV10": {"on_each_member's_sign": {"agree": 2, "disagree": 0}, "on_each_pair's_order": {"agree": 1, "disagree": 0}, "mean_difference": -0.115, "mean_absolute_difference_as_percent_of_the_mean_size": 4.6, "mean_absolute_difference_in_changes_between_members_as_percent_of_their_mean_size": 45.5}, "CCSD(T) on a cluster against r²SCAN+rVV10": {"on_each_member's_sign": {"agree": 2, "disagree": 0}, "on_each_pair's_order": {"agree": 0, "disagree": 0, "too_close_to_tell": 1}, "mean_difference": 0.28, "mean_absolute_difference_as_percent_of_the_mean_size": 11.3, "mean_absolute_difference_in_changes_between_members_as_percent_of_their_mean_size": 127.3}, "RPBE against r²SCAN+rVV10": {"on_each_member's_sign": {"agree": 2, "disagree": 0}, "on_each_pair's_order": {"agree": 0, "disagree": 1}, "mean_difference": 0.055, "mean_absolute_difference_as_percent_of_the_mean_size": 5.4, "mean_absolute_difference_in_changes_between_members_as_percent_of_their_mean_size": 245.5}, "ωB97M-V on a cluster against r²SCAN+rVV10": {"on_each_member's_sign": {"agree": 2, "disagree": 0}, "on_each_pair's_order": {"agree": 0, "disagree": 1}, "mean_difference": 0.235, "mean_absolute_difference_as_percent_of_the_mean_size": 9.5, "mean_absolute_difference_in_changes_between_members_as_percent_of_their_mean_size": 136.4}}}, {"quantity": "the largest rise on the whole way from the reactants to the products, any desorption included, in eV", "methods_and_checks": ["Plane-wave PAW DFT on slabs in VASP 6.6.1, with no zero-point terms. A learned potential proposed the structures, r²SCAN+rVV10 converged them, and any other method is a single point on those. This sort of step hasn't been checked against measurements. Where 17 of our saddles' energies from the gas were set against experiments, mostly for small molecules on silicon and metals, r²SCAN+rVV10 was off by 0.38 eV on average (70% of their mean size), and too low in 16. On the same structures the error was 0.30 eV (55%) in rev-vdW-DF2, 0.28 eV (51%) in RPBE. These checks, and any counts of repeated searches, are from calculations in our DFT code, another code. On our DFT code's structures for 81 cases, VASP's barriers and energies differed from that code's by a mean 0.016 eV in r²SCAN+rVV10 (1.4% of their mean size), by 0.009 eV or less in HSE06-D3(BJ) and RPBE (under 1%), and by 0.031 eV in rev-vdW-DF2 (3%). In the 38 quickest of 64 cases that were repeated whole, r²SCAN+rVV10's values differed by a median 0.013 eV (1%). But three of those searches ended with another path or site, and had values up to fourfold, or 1.5 eV, apart. RPBE has no dispersion term, so can put a state that dispersion binds, as it does a large adsorbed molecule, far too high. The methods' agreement is therefore also counted without it. A value “on a cluster” is a hybrid's on the slab, corrected to the named method on a cluster that is cut from it, and so isn't independent of that hybrid's."], "members": [{"member": "(001)-2×1", "r²SCAN+rVV10": 2.43, "CCSD(T) on a cluster": 2.78, "HSE06-D3(BJ)": 2.4, "rev-vdW-DF2": 2.34, "RPBE": 2.81, "ωB97M-V on a cluster": 2.74}, {"member": "(110)", "note": "Its own record lists a doubt.", "r²SCAN+rVV10": 2.54, "CCSD(T) on a cluster": 2.75, "HSE06-D3(BJ)": 2.57, "rev-vdW-DF2": 2.4, "RPBE": 2.56, "ωB97M-V on a cluster": 2.7}], "agreement": {"margin": 0.03, "all methods but CCSD(T) on a cluster and RPBE and ωB97M-V on a cluster": {"on_each_member's_sign": {"agree": 2, "disagree": 0}, "on_each_pair's_order": {"agree": 1, "disagree": 0}}, "all methods": {"on_each_member's_sign": {"agree": 2, "disagree": 0}, "on_each_pair's_order": {"agree": 0, "disagree": 1}}, "HSE06-D3(BJ) against r²SCAN+rVV10": {"on_each_member's_sign": {"agree": 2, "disagree": 0}, "on_each_pair's_order": {"agree": 1, "disagree": 0}, "mean_difference": 0.0, "mean_absolute_difference_as_percent_of_the_mean_size": 1.2, "mean_absolute_difference_in_changes_between_members_as_percent_of_their_mean_size": 54.5}, "rev-vdW-DF2 against r²SCAN+rVV10": {"on_each_member's_sign": {"agree": 2, "disagree": 0}, "on_each_pair's_order": {"agree": 1, "disagree": 0}, "mean_difference": -0.115, "mean_absolute_difference_as_percent_of_the_mean_size": 4.6, "mean_absolute_difference_in_changes_between_members_as_percent_of_their_mean_size": 45.5}, "CCSD(T) on a cluster against r²SCAN+rVV10": {"on_each_member's_sign": {"agree": 2, "disagree": 0}, "on_each_pair's_order": {"agree": 0, "disagree": 0, "too_close_to_tell": 1}, "mean_difference": 0.28, "mean_absolute_difference_as_percent_of_the_mean_size": 11.3, "mean_absolute_difference_in_changes_between_members_as_percent_of_their_mean_size": 127.3}, "RPBE against r²SCAN+rVV10": {"on_each_member's_sign": {"agree": 2, "disagree": 0}, "on_each_pair's_order": {"agree": 0, "disagree": 1}, "mean_difference": 0.2, "mean_absolute_difference_as_percent_of_the_mean_size": 8.0, "mean_absolute_difference_in_changes_between_members_as_percent_of_their_mean_size": 327.3}, "ωB97M-V on a cluster against r²SCAN+rVV10": {"on_each_member's_sign": {"agree": 2, "disagree": 0}, "on_each_pair's_order": {"agree": 0, "disagree": 1}, "mean_difference": 0.235, "mean_absolute_difference_as_percent_of_the_mean_size": 9.5, "mean_absolute_difference_in_changes_between_members_as_percent_of_their_mean_size": 136.4}}}, {"quantity": "the saddle's energy from the gas, in eV", "methods_and_checks": ["Plane-wave PAW DFT on slabs in VASP 6.6.1, with no zero-point terms. A learned potential proposed the structures, r²SCAN+rVV10 converged them, and any other method is a single point on those. This sort of step hasn't been checked against measurements. Where 17 of our saddles' energies from the gas were set against experiments, mostly for small molecules on silicon and metals, r²SCAN+rVV10 was off by 0.38 eV on average (70% of their mean size), and too low in 16. On the same structures the error was 0.30 eV (55%) in rev-vdW-DF2, 0.28 eV (51%) in RPBE. These checks, and any counts of repeated searches, are from calculations in our DFT code, another code. On our DFT code's structures for 81 cases, VASP's barriers and energies differed from that code's by a mean 0.016 eV in r²SCAN+rVV10 (1.4% of their mean size), by 0.009 eV or less in HSE06-D3(BJ) and RPBE (under 1%), and by 0.031 eV in rev-vdW-DF2 (3%). In the 38 quickest of 64 cases that were repeated whole, r²SCAN+rVV10's values differed by a median 0.013 eV (1%). But three of those searches ended with another path or site, and had values up to fourfold, or 1.5 eV, apart. RPBE has no dispersion term, so can put a state that dispersion binds, as it does a large adsorbed molecule, far too high. The methods' agreement is therefore also counted without it. A value “on a cluster” is a hybrid's on the slab, corrected to the named method on a cluster that is cut from it, and so isn't independent of that hybrid's."], "members": [{"member": "(001)-2×1", "r²SCAN+rVV10": 2.2, "CCSD(T) on a cluster": 2.46, "HSE06-D3(BJ)": 2.06, "rev-vdW-DF2": 2.08, "RPBE": 2.81, "ωB97M-V on a cluster": 2.43}, {"member": "(110)", "note": "Its own record lists a doubt.", "r²SCAN+rVV10": 2.34, "CCSD(T) on a cluster": 2.51, "HSE06-D3(BJ)": 2.3, "rev-vdW-DF2": 2.17, "RPBE": 2.56, "ωB97M-V on a cluster": 2.45}], "agreement": {"margin": 0.03, "all methods but CCSD(T) on a cluster and RPBE and ωB97M-V on a cluster": {"on_each_member's_sign": {"agree": 2, "disagree": 0}, "on_each_pair's_order": {"agree": 1, "disagree": 0}}, "all methods": {"on_each_member's_sign": {"agree": 2, "disagree": 0}, "on_each_pair's_order": {"agree": 0, "disagree": 1}}, "HSE06-D3(BJ) against r²SCAN+rVV10": {"on_each_member's_sign": {"agree": 2, "disagree": 0}, "on_each_pair's_order": {"agree": 1, "disagree": 0}, "mean_difference": -0.09, "mean_absolute_difference_as_percent_of_the_mean_size": 4.0, "mean_absolute_difference_in_changes_between_members_as_percent_of_their_mean_size": 71.4}, "rev-vdW-DF2 against r²SCAN+rVV10": {"on_each_member's_sign": {"agree": 2, "disagree": 0}, "on_each_pair's_order": {"agree": 1, "disagree": 0}, "mean_difference": -0.145, "mean_absolute_difference_as_percent_of_the_mean_size": 6.4, "mean_absolute_difference_in_changes_between_members_as_percent_of_their_mean_size": 35.7}, "CCSD(T) on a cluster against r²SCAN+rVV10": {"on_each_member's_sign": {"agree": 2, "disagree": 0}, "on_each_pair's_order": {"agree": 1, "disagree": 0}, "mean_difference": 0.215, "mean_absolute_difference_as_percent_of_the_mean_size": 9.5, "mean_absolute_difference_in_changes_between_members_as_percent_of_their_mean_size": 64.3}, "RPBE against r²SCAN+rVV10": {"on_each_member's_sign": {"agree": 2, "disagree": 0}, "on_each_pair's_order": {"agree": 0, "disagree": 1}, "mean_difference": 0.415, "mean_absolute_difference_as_percent_of_the_mean_size": 18.3, "mean_absolute_difference_in_changes_between_members_as_percent_of_their_mean_size": 278.6}, "ωB97M-V on a cluster against r²SCAN+rVV10": {"on_each_member's_sign": {"agree": 2, "disagree": 0}, "on_each_pair's_order": {"agree": 0, "disagree": 0, "too_close_to_tell": 1}, "mean_difference": 0.17, "mean_absolute_difference_as_percent_of_the_mean_size": 7.5, "mean_absolute_difference_in_changes_between_members_as_percent_of_their_mean_size": 85.7}}}, {"quantity": "the adsorption energy, in eV", "methods_and_checks": ["Plane-wave PAW DFT on slabs in VASP 6.6.1, with no zero-point terms. A learned potential proposed the structures, r²SCAN+rVV10 converged them, and any other method is a single point on those. This sort of step hasn't been checked against measurements. Where 17 of our saddles' energies from the gas were set against experiments, mostly for small molecules on silicon and metals, r²SCAN+rVV10 was off by 0.38 eV on average (70% of their mean size), and too low in 16. On the same structures the error was 0.30 eV (55%) in rev-vdW-DF2, 0.28 eV (51%) in RPBE. These checks, and any counts of repeated searches, are from calculations in our DFT code, another code. On our DFT code's structures for 81 cases, VASP's barriers and energies differed from that code's by a mean 0.016 eV in r²SCAN+rVV10 (1.4% of their mean size), by 0.009 eV or less in HSE06-D3(BJ) and RPBE (under 1%), and by 0.031 eV in rev-vdW-DF2 (3%). In the 38 quickest of 64 cases that were repeated whole, r²SCAN+rVV10's values differed by a median 0.013 eV (1%). But three of those searches ended with another path or site, and had values up to fourfold, or 1.5 eV, apart. RPBE has no dispersion term, so can put a state that dispersion binds, as it does a large adsorbed molecule, far too high. The methods' agreement is therefore also counted without it. A value “on a cluster” is a hybrid's on the slab, corrected to the named method on a cluster that is cut from it, and so isn't independent of that hybrid's."], "members": [{"member": "(001)-2×1", "r²SCAN+rVV10": -0.23, "CCSD(T) on a cluster": -0.31, "HSE06-D3(BJ)": -0.34, "rev-vdW-DF2": -0.26, "RPBE": 0.19, "ωB97M-V on a cluster": -0.31}, {"member": "(110)", "note": "Its own record lists a doubt.", "r²SCAN+rVV10": -0.2, "CCSD(T) on a cluster": -0.24, "HSE06-D3(BJ)": -0.27, "rev-vdW-DF2": -0.23, "RPBE": 0.1, "ωB97M-V on a cluster": -0.25}], "agreement": {"margin": 0.03, "all methods but CCSD(T) on a cluster and RPBE and ωB97M-V on a cluster": {"on_each_member's_sign": {"agree": 2, "disagree": 0}, "on_each_pair's_order": {"agree": 0, "disagree": 0, "too_close_to_tell": 1}}, "all methods": {"on_each_member's_sign": {"agree": 0, "disagree": 2}, "on_each_pair's_order": {"agree": 0, "disagree": 1}}, "HSE06-D3(BJ) against r²SCAN+rVV10": {"on_each_member's_sign": {"agree": 2, "disagree": 0}, "on_each_pair's_order": {"agree": 0, "disagree": 0, "too_close_to_tell": 1}, "mean_difference": -0.09, "mean_absolute_difference_as_percent_of_the_mean_size": 41.9, "mean_absolute_difference_in_changes_between_members_as_percent_of_their_mean_size": null}, "rev-vdW-DF2 against r²SCAN+rVV10": {"on_each_member's_sign": {"agree": 2, "disagree": 0}, "on_each_pair's_order": {"agree": 0, "disagree": 0, "too_close_to_tell": 1}, "mean_difference": -0.03, "mean_absolute_difference_as_percent_of_the_mean_size": 14.0, "mean_absolute_difference_in_changes_between_members_as_percent_of_their_mean_size": null}, "CCSD(T) on a cluster against r²SCAN+rVV10": {"on_each_member's_sign": {"agree": 2, "disagree": 0}, "on_each_pair's_order": {"agree": 0, "disagree": 0, "too_close_to_tell": 1}, "mean_difference": -0.06, "mean_absolute_difference_as_percent_of_the_mean_size": 27.9, "mean_absolute_difference_in_changes_between_members_as_percent_of_their_mean_size": null}, "RPBE against r²SCAN+rVV10": {"on_each_member's_sign": {"agree": 0, "disagree": 2}, "on_each_pair's_order": {"agree": 0, "disagree": 0, "too_close_to_tell": 1}, "mean_difference": 0.36, "mean_absolute_difference_as_percent_of_the_mean_size": 167.4, "mean_absolute_difference_in_changes_between_members_as_percent_of_their_mean_size": null}, "ωB97M-V on a cluster against r²SCAN+rVV10": {"on_each_member's_sign": {"agree": 2, "disagree": 0}, "on_each_pair's_order": {"agree": 0, "disagree": 0, "too_close_to_tell": 1}, "mean_difference": -0.065, "mean_absolute_difference_as_percent_of_the_mean_size": 30.2, "mean_absolute_difference_in_changes_between_members_as_percent_of_their_mean_size": null}}}, {"quantity": "the reaction energy, in eV", "methods_and_checks": ["Plane-wave PAW DFT on slabs in VASP 6.6.1, with no zero-point terms. A learned potential proposed the structures, r²SCAN+rVV10 converged them, and any other method is a single point on those. This sort of step hasn't been checked against measurements. Where 17 of our saddles' energies from the gas were set against experiments, mostly for small molecules on silicon and metals, r²SCAN+rVV10 was off by 0.38 eV on average (70% of their mean size), and too low in 16. On the same structures the error was 0.30 eV (55%) in rev-vdW-DF2, 0.28 eV (51%) in RPBE. These checks, and any counts of repeated searches, are from calculations in our DFT code, another code. On our DFT code's structures for 81 cases, VASP's barriers and energies differed from that code's by a mean 0.016 eV in r²SCAN+rVV10 (1.4% of their mean size), by 0.009 eV or less in HSE06-D3(BJ) and RPBE (under 1%), and by 0.031 eV in rev-vdW-DF2 (3%). In the 38 quickest of 64 cases that were repeated whole, r²SCAN+rVV10's values differed by a median 0.013 eV (1%). But three of those searches ended with another path or site, and had values up to fourfold, or 1.5 eV, apart. RPBE has no dispersion term, so can put a state that dispersion binds, as it does a large adsorbed molecule, far too high. The methods' agreement is therefore also counted without it. A value “on a cluster” is a hybrid's on the slab, corrected to the named method on a cluster that is cut from it, and so isn't independent of that hybrid's."], "members": [{"member": "(001)-2×1", "r²SCAN+rVV10": -0.2, "CCSD(T) on a cluster": -0.2, "HSE06-D3(BJ)": -0.31, "rev-vdW-DF2": -0.28, "RPBE": 0.15, "ωB97M-V on a cluster": -0.15}, {"member": "(110)", "note": "Its own record lists a doubt.", "r²SCAN+rVV10": -0.12, "HSE06-D3(BJ)": -0.24, "rev-vdW-DF2": -0.19, "RPBE": 0.26}], "agreement": {"margin": 0.03, "all methods but CCSD(T) on a cluster and RPBE and ωB97M-V on a cluster": {"on_each_member's_sign": {"agree": 2, "disagree": 0}, "on_each_pair's_order": {"agree": 1, "disagree": 0}}, "all methods": {"on_each_member's_sign": {"agree": 0, "disagree": 2}, "on_each_pair's_order": {"agree": 1, "disagree": 0}}, "HSE06-D3(BJ) against r²SCAN+rVV10": {"on_each_member's_sign": {"agree": 2, "disagree": 0}, "on_each_pair's_order": {"agree": 1, "disagree": 0}, "mean_difference": -0.115, "mean_absolute_difference_as_percent_of_the_mean_size": 71.9, "mean_absolute_difference_in_changes_between_members_as_percent_of_their_mean_size": 12.5}, "rev-vdW-DF2 against r²SCAN+rVV10": {"on_each_member's_sign": {"agree": 2, "disagree": 0}, "on_each_pair's_order": {"agree": 1, "disagree": 0}, "mean_difference": -0.075, "mean_absolute_difference_as_percent_of_the_mean_size": 46.9, "mean_absolute_difference_in_changes_between_members_as_percent_of_their_mean_size": 12.5}, "RPBE against r²SCAN+rVV10": {"on_each_member's_sign": {"agree": 0, "disagree": 2}, "on_each_pair's_order": {"agree": 1, "disagree": 0}, "mean_difference": 0.365, "mean_absolute_difference_as_percent_of_the_mean_size": 228.1, "mean_absolute_difference_in_changes_between_members_as_percent_of_their_mean_size": 37.5}}}]}